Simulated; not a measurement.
{"formula": "Sn2TeSe6", "space_group": "C2/m", "property": "band gap", "method": {"name": "HSE06, without phonons or spin–orbit coupling, but for the values that name the coupling", "program": "dft"}, "notes": ["HSE06's band edges were sought on its k-mesh, at points where the ground state's bands lie at or near their edges, and where its own levels pointed to a narrower gap. So a place that symmetry doesn't fix is usually taken from those bands, and is only rough.", "The change that spin–orbit coupling makes to the gap is from HSE06 made self-consistent with it.", "Coordinates of k are in the reciprocal axes of the conventional cell."], "structure": {"cell": {"a": 16.674, "b": 3.864, "c": 7.734, "beta": 103.06}, "sites": [["Sn", "4i", 0.3327, 0, 0.6649], ["Te", "2a", 0, 0, 0], ["Se", "4i", 0.1725, 0, 0.0898], ["Se", "4i", 0.166, 0, 0.5824], ["Se", "4i", 0.5002, 0, 0.7376]], "relaxed_in": "r²SCAN+rVV10", "starting_structure": "a calculated one from the Alexandria database"}, "values": {"band_gap_eV": 0.59, "gap_type": "indirect", "valence_top_at": "near k = (1, 0.2, −0.5)", "conduction_bottom_at": "near k = (0, 0.53, 0)", "least_direct_gap_eV": 1.37, "least_direct_gap_at": "zone-boundary point k = (1, 0, −0.5)", "band_gap_with_spin_orbit_eV": 0.59, "least_direct_gap_with_spin_orbit_eV": 1.29}, "ground_state": {"method": "r²SCAN+rVV10", "program": "dft", "energy_above_hull_meV_per_atom": 8, "band_gap_eV": 0.3, "band_gap_with_spin_orbit_eV": 0.3, "magnetic_order": "none"}, "notes_on_the_results": {"on_the_method": {"known_error": "In our tests on 27 semiconductors to which it gave under 1 eV, HSE06 missed the measured gap by 0.2 eV on average."}}, "run_times": {"this_property": ["HSE06 single point with band energies, 2 runs (9 atoms): 37 s (25 k-points, bands at 3 k-points) and 60 s (80 k-points, bands at 7 k-points) on 16 vCPUs (AMD EPYC).", "HSE06+SOC single point with band energies (9 atoms, 25 k-points, bands at 3 k-points): 5.0 min on 16 vCPUs (AMD EPYC).", "Together these used 1.8 vCPU-hours."]}}